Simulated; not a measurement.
{"formula": "Ta2Ni3Pd4", "space_group": "C2/m", "property": "Bader charges", "method": {"name": "r²SCAN, with Bader's analysis of the density", "program": "our DFT code", "known_error": "In our tests on over 100 crystals, our DFT code's and VASP's mean charges of an element differed by 0.01 e in the median, and by about 0.3 e at most, in perchlorates, where our DFT code's match a calculation with all the electrons."}, "notes": ["A Bader charge is not an oxidation state: in a salt it's usually smaller, and in an alloy it also counts how the atoms share the space.", "Our own script averages the atoms' charges, and gives any maximum of the density on a bond between two like atoms of a non-metal or metalloid to those atoms.", "Electrons between the atoms, as in an electride, count as an atom's unless the density has a maximum there.", "The values leave out spin–orbit coupling."], "structure": {"cell": {"a": 8.752, "b": 3.769, "c": 8.054, "beta": 110.45}, "sites": [["Ta", "4i", 0.327, 0, 0.7663], ["Ni", "2a", 0, 0, 0], ["Ni", "4i", 0.3305, 0, 0.4462], ["Pd", "4i", 0.0093, 0, 0.3379], ["Pd", "4i", 0.3365, 0, 0.1109]], "relaxed_in": "r²SCAN", "starting_structure": "a calculated one from the Alexandria database"}, "values": {"mean_charges_e": {"Ta": 1.48, "Ni": -0.22, "Pd": -0.57}, "mean_basin_volumes_Å3": {"Ta": 12.9, "Ni": 12.0, "Pd": 15.7}}, "ground_state": {"method": "r²SCAN", "program": "our DFT code", "energy_above_hull_meV_per_atom": 77, "magnetic_order": "none"}, "run_times": {"this_property": ["Our DFT code, r²SCAN single point with Bader charges (9 atoms, 675 k-points): 35 s on 16 vCPUs (Intel Xeon)."]}}